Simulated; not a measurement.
{"formula": "ZnCr2S4", "space_group": "Fd-3m", "property": "the optical frequencies, with the atoms that move in each", "method": {"name": "lattice dynamics at Γ, starting from the crystal as relaxed in rVV10", "program": "VASP 6.6.1", "run_in": "rVV10", "as_run": ["VASP calculated the vibrations at Γ from displacements in rVV10, for the relaxed crystal, in its magnetic order and averaged over that order's domains."], "in_general": "The harmonic frequencies at the zone centre of the primitive cell are calculated in the ground state's own method and magnetic order, for a metal or an insulator. They leave out the longitudinal shift, anharmonicity and the rest of the zone, so they can't show that a crystal is stable. Against 15 or more crystals' measurements, r²SCAN's and HSE06's highest frequency was typically 2 or 3% off, more if soft. Our DFT code gives the force constants, or VASP the forces on displaced atoms, from which our own scripts take them. The scripts impose the crystal's symmetry and the acoustic sum rule, and find the modes."}, "notes": ["VASP calculated the vibrations at Γ from displacements in rVV10, for the relaxed crystal, in its magnetic order and averaged over that order's domains."], "structure": {"origin_choice": 2, "cell": {"a": 10.061}, "sites": [["Zn", "8a", 0.125, 0.125, 0.125], ["Cr", "16d", 0.5, 0.5, 0.5], ["S", "32e", 0.2598, 0.2598, 0.2598]], "relaxed_in": "rVV10", "starting_structure": "a measured one from the Crystallography Open Database"}, "values": {"lowest_optical_vibration_at_Γ_in_cm⁻¹": 114, "highest_vibration_at_Γ_without_the_longitudinal_shift_in_cm⁻¹": 373}, "notes_on_the_results": {"notes": ["Optical vibrations at Γ in cm⁻¹, each with the element that has the largest share of its kinetic energy: 114 (×3, 48% Zn), 127 (×3, 88% Zn), 133 (×3, 59% Cr), 190 (×2, 80% Cr), 233 (×3, 100% S), 234 (×3, 52% Cr), 247 (×2, 100% S), 267 (83% Cr), 280 (×3, 95% S), 289 (×3, 59% S), 298 (×2, 80% S), 313 (×3, 51% Cr), 336 (×3, 93% S), 359 (×3, 65% S), 367 (83% S), 373 (100% S). In a polar crystal these are the transverse frequencies.", "Each element's frequency in cm⁻¹, if one of its atoms moved in every primitive cell, all in step, with the other atoms held, as a root mean square over sites and directions: Zn 159, Cr 239 and S 278. The root mean square of all the frequencies at Γ, with the three acoustic ones as zero, is 253 cm⁻¹."]}, "run_times": {"this_calculation": ["VASP, rVV10 forces in one displaced cell for Γ phonons, 16 runs (28 atoms, 75 k-points, spin-polarised): 14 to 34 min each on 16 vCPUs, summing to 5.7 h."]}}